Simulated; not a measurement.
{"formula": "LuBiO3", "space_group": "Pnma", "property": "point defect", "of": {"defect": "Sn on Bi's site"}, "method": {"name": "HSE06 supercell at one k-point, with the atoms held where r²SCAN left them after a search in PBEsol, and corrected for its size", "program": "VASP 6.6.1, with our DFT code for the band gap and the permittivities, and pydefect 0.10.1 for the correction"}, "notes": ["Charges from +1 to −1 were calculated, in a supercell of 80 atoms whose images lie 11.4 Å apart. There, at one mean-value k-point, away from Γ, VASP relaxed nine defect structures with PBEsol, and then, with r²SCAN, the best at each charge that the defect held. A relaxation stops, often at its first step in the second functional, once it is predicted to gain under 4 meV more in the first or 8 meV in the second, and that gain is counted. One that runs out of steps may have up to 50 meV left. The size correction (after Kumagai and Oba) uses a static permittivity of 25 to 45 by axis.", "Only the nearest neighbours are listed, so longer bonds may be left out.", "In such a compound of Bi, HSE06's gap may be too wide as well as too narrow, and the levels' depths err with it.", "The remaining notes are on the crystal's structure and ground state.", "With spin–orbit coupling a gap in r²SCAN is usually too narrow, so it needn't be nearer the real one than the gap without."], "caution": "Some of these results are doubtful; see the notes after them.", "structure": {"cell": {"a": 6.122, "b": 8.282, "c": 5.683}, "sites": [["Lu", "4a", 0, 0, 0], ["Bi", "4c", 0.0333, 0.25, 0.4878], ["O", "4c", 0.4538, 0.25, 0.639], ["O", "8d", 0.1828, 0.5635, 0.669]], "relaxed_in": "r²SCAN", "starting_structure": "a calculated one from the Open Quantum Materials Database"}, "values": {"host_band_gap_eV": 3.96, "stable_charges": [1, -1], "transition_levels": [{"charges": "+1/-1", "above_valence_band_eV": 2.14, "below_conduction_band_eV": 1.82}]}, "ground_state": {"method": "r²SCAN", "program": "our DFT code", "energy_above_hull_meV_per_atom": 36, "magnetic_order": "none"}, "notes_on_the_results": {"notes": ["VASP then ran HSE06 on three of the defect's structures and on the perfect cell, with the atoms held. Those are the states that were stable in r²SCAN or might become so, and the hybrid hasn't tested any other charge. The valence-band top is the perfect cell's highest level, moved by r²SCAN's step from its k-point to the true top, and the gap of 4.0 eV is HSE06's by our DFT code. These values leave out spin–orbit coupling, which narrows the ground state's gap by 0.46 eV.", "As the Fermi level rises through the gap, the defect's charge goes from +1 to −1. (+1/−1) lies 2.14 eV above the valence-band top and 1.82 eV below the conduction-band bottom. It takes more than one electron at once (negative U), and there the charge 0 lies 0.36 eV higher.", "Counting from the valence-band top, the study from r²SCAN's energies, in the same gap, has (+1/−1) at 2.08 eV.", "At a charge of −1, it has 3 O at 2.17 Å, where Bi had 3 O at 2.18 to 2.22 Å. At a charge of +1, it has 6 O at 2.04 to 2.26 Å, where Bi had 3 O at 2.18 to 2.22 Å, and lies 0.4 Å off the site.", "Another form of this crystal is 5 meV per atom lower, so this one may be unstable to a distortion that this supercell can't hold.", "The remaining notes are on the crystal's structure and ground state.", "Without spin–orbit coupling, a wide gap in r²SCAN of an oxide of Bi is typically within about 10% of the measured edge of absorption."], "on_the_method": {"known_error": "Twenty donors' levels were 0.13 eV from measured ones on average, but the eight deeper than 0.1 eV were 0.3 off and the worst 1.2."}}, "run_times": {"this_property": ["Our DFT code, r²SCAN single point (20 atoms, 36 k-points): 10 s on 4 vCPUs (AMD EPYC).", "Our DFT code, HSE06 single point with band energies (20 atoms, 24 k-points, bands at 3 k-points): 95 s on 16 vCPUs (AMD EPYC).", "Our DFT code, r²SCAN single point with band energies (20 atoms, 64 k-points, bands at 4 k-points): 17 s on 4 vCPUs (AMD EPYC).", "Our DFT code, r²SCAN DFPT Γ-point phonons, permittivity and Born charges with their ground state (20 atoms, 36 k-points, further k-points of its own for the field's response): 74 s on 16 vCPUs (AMD EPYC).", "pydefect, finite-size charge corrections, 10 runs: 2 to 3 s each on 4 vCPUs (AMD EPYC), summing to 27 s.", "Its runs, timed or not, include those on the perfect crystal, and the semilocal search for the defect's structures."]}}